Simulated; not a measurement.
{"formula": "RbSbBrF3", "space_group": "P-1", "property": "point defect", "of": {"defect": "Sb vacancy"}, "method": {"name": "r²SCAN supercell at one k-point, searched from several starting structures in PBEsol, corrected for its size, and set against HSE06's band edges", "program": "VASP 6.6.1, with our DFT code for the band edges and the permittivity, and pydefect 0.10.1 for the correction"}, "notes": ["Charges from +1 to −3 were calculated, in a supercell of 48 atoms whose images lie 9.8 Å apart. There, at one mean-value k-point, away from Γ, VASP relaxed 17 defect structures with PBEsol, and then, with r²SCAN, the best at each charge that the defect held. A relaxation stops, often at its first step in the second functional, once it is predicted to gain under 4 meV more in the first or 8 meV in the second, and that gain is counted. One that runs out of steps may have up to 50 meV left. The size correction (after Kumagai and Oba) uses a static permittivity of 5.6 to 10.1 by axis.", "The band edges are HSE06's, by our DFT code, 4.8 eV apart. Aligned by the mean electrostatic potential, HSE06's valence-band top lies 0.40 eV below r²SCAN's, and its conduction-band bottom 0.19 eV above r²SCAN's, whose gap is 4.18 eV with the supercell's settings. These values leave out spin–orbit coupling, which narrows the ground state's gap by 0.08 eV. Unless it is said below, a deep level stays put while those edges move, so its depth changes by that edge's shift.", "Only the nearest neighbours are listed, so longer bonds may be left out.", "The remaining notes are on the crystal's structure and ground state.", "The gap of a halide in r²SCAN is typically 25 to 35% too narrow, by our tests."], "caution": "Some of these results are doubtful; see the notes after them.", "structure": {"cell": {"a": 4.494, "b": 7.7, "c": 8.97, "alpha": 110.45, "beta": 100.04, "gamma": 104.07}, "sites": [["Rb", "2i", 0.0148, 0.189, 0.3504], ["Sb", "2i", 0.314, 0.6608, 0.2078], ["Br", "2i", 0.437, 0.2675, 0.0714], ["F", "2i", 0.2209, 0.2584, 0.6988], ["F", "2i", 0.305, 0.6232, 0.415], ["F", "2i", 0.3962, 0.9446, 0.3189]], "relaxed_in": "r²SCAN", "starting_structure": "a measured one from the Crystallography Open Database"}, "values": {"stable_charges": null, "transition_levels": null, "formation_energy_with_fermi_level_at_valence_band_top_eV": null, "formation_energy_with_fermi_level_in_mid_gap_eV": null}, "ground_state": {"method": "r²SCAN", "program": "our DFT code", "energy_above_hull_meV_per_atom": 0, "magnetic_order": "none"}, "notes_on_the_results": {"notes": ["The defect's levels aren't settled, since at a charge of +1, −1 and −3 the whole cell rearranged.", "The study goes on without counting those runs of the defect, so none of the numbers below is settled. That leaves no calculated state at a charge of +1 and −3, though one there may be stable. It may lie far lower, so any formation energy below may be far too high, and any charge beyond those that were calculated is a guess. As the Fermi level rises through the gap, the defect's charge goes from 0 to −1. (0/−1) lies 1.97 eV above the valence-band top and 2.80 eV below the conduction-band bottom.", "At a charge of −1, one F atom nearby moves 1.5 Å towards the site, and then has 1 Br at 1.84 Å and 1 F at 2.19 Å, while 2 other F atoms move 0.8 to 0.9 Å. At a charge of 0, with one unpaired electron and 86% of the atoms' spin on one Sb, two Br and one F, one F atom nearby moves 2.4 Å, and then has 1 Br at 1.95 Å, while one other F atom moves 1.4 Å, and 3 atoms have between them formed 1 Br–F bond of 1.95 Å and 1 Br–Br bond of 2.56 Å.", "Formation energy, not settled: 6.01 eV with the Fermi level in mid-gap (6.42 eV at the valence-band top and 3.62 eV at the conduction-band bottom), under the conditions of growth that favour the defect most, with a chemical potential, counted from the element at 0 K, of −0.30 eV for Sb, in equilibrium with Br₂ gas at 1000 K and 1 bar, solid RbBr from the Materials Project and solid RbSbF₄ (structure by analogy). Under the conditions that favour it least, it costs 0.30 eV more.", "At a charge of 0 the defect can capture an electron from the conduction-band bottom, which frees 2.80 eV. Its luminescence isn't settled, since its levels aren't, so these numbers are only for information. The atoms then rearrange, by 22.8 amu^½ Å in mass-weighted distance, and give 0.60 eV to phonons, so the emission peaks at 2.21 eV. Of that relaxation, 0.36 eV is the correction for the cell's size, mostly for the ions' polarisation beyond it. The motion and its forces are only those within the cell. An atom moves by 1.5 Å or more, so that distance is too long if a like site lies nearer. By the forces that set off that motion, the phonons' mean energy is 76 meV, and so the Huang–Rhys factor is 7.8. That makes the band 0.50 eV wide at half its height in the cold, and 0.53 eV at 300 K. The two states' parabolas cross 2.0 eV up, which is the classical barrier to capture without light. Any error in HSE06's gap passes into these energies.", "At a charge of +1, −1 and −3 at least one starting structure didn't settle, or rearranged the whole cell, and is left out. At a charge of −1 or above, the vacancy's holes can bond the anions around it in many ways. So further starting structures brought those anions together, or moved one towards the empty site. The most promising new structures, if any, were also relaxed in r²SCAN, and count where it finds them clearly lower. A still lower one isn't ruled out. Not every starting structure settled in the search for a distortion that traps a hole at a charge of −1, so a lower state at a charge of 0 may have been missed.", "These further numbers aren't settled. States at a charge of +1, −1 and −3 aren't counted, since the whole cell rearranged. If they are counted, then by r²SCAN's own states, at +1, 0, −1 and −3, (+1/−1) lies 1.41 eV above the valence-band top, and (−1/−3) lies 1.79 eV above the valence-band top. The formation energy in mid-gap is then 2.79 eV, under the conditions of growth that favour the defect most."], "on_the_method": {"known_error": "This sort of defect wasn't checked systematically, but donors' levels deeper than 0.1 eV were 0.4 eV from measured ones on average, and anion vacancies' 0.6 eV; formation energies were 0.5 eV off for Schottky and Frenkel pairs, nearly all in halides, and a like calculation of neutral oxygen vacancies was 0.8 eV off."}}, "run_times": {"this_property": ["Our DFT code, r²SCAN single point (12 atoms, 45 k-points): 10 s on 4 vCPUs (Intel Xeon).", "Our DFT code, r²SCAN single point (12 atoms, 168 k-points): 9 s on 16 vCPUs (AMD EPYC).", "Our DFT code, HSE06 single point with band energies (12 atoms, 24 k-points, bands at 5 k-points): 96 s on 16 vCPUs (AMD EPYC).", "Our DFT code, r²SCAN single point with band energies (12 atoms, 84 k-points, bands at 4 k-points): 15 s on 4 vCPUs (Intel Xeon).", "Our DFT code, r²SCAN DFPT Γ-point phonons, permittivity and Born charges with their ground state (12 atoms, 45 k-points, further k-points of its own for the field's response): 31 s on 16 vCPUs (AMD EPYC).", "pydefect, finite-size charge corrections, 36 runs: 2 to 4 s each on 4 vCPUs (AMD EPYC), summing to 87 s.", "Its runs, timed or not, include those on the perfect crystal, and any on an element, but not those behind its hull of competing phases."]}}